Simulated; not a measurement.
{"formula": "Ca2LaAgSe4", "space_group": "P2/m", "property": "lattice thermal conductivity", "of": {"temperature_K": 300}, "method": {"name": "harmonic phonons by finite displacements in r²SCAN+rVV10", "program": "Our DFT code for the forces and phonopy 4.13 for the interpolation, with our own scripts for the force constants and sums", "known_error": "In our tests of r²SCAN, 11 of 136 crystals with a measured structure had an imaginary mode, and in 7 crystals whose lowest mode was at 20i to 73i cm⁻¹, VASP's lay within 9 cm⁻¹ of it."}, "notes": ["Wavevectors q are in the reciprocal axes of the conventional cell.", "The remaining notes are on the crystal's structure and ground state.", "r²SCAN+rVV10 puts Cu's and Ag's filled d levels too high, so such a compound's gap is typically 0.6 to 1.1 eV too narrow, and can close."], "values": {"conductivity_W_per_m_K": null}, "structure": {"cell": {"a": 7.123, "b": 4.244, "c": 7.33, "beta": 109.55}, "sites": [["Ag", "1a", 0, 0, 0], ["Ca", "1f", 0, 0.5, 0.5], ["Ca", "1g", 0.5, 0, 0.5], ["La", "1e", 0.5, 0.5, 0], ["Se", "2m", 0.2476, 0, 0.744], ["Se", "2n", 0.2478, 0.5, 0.251]], "relaxed_in": "r²SCAN+rVV10", "starting_structure": "a calculated one from the Alexandria database"}, "ground_state": {"method": "r²SCAN+rVV10", "program": "our DFT code", "energy_above_hull_meV_per_atom": 77, "magnetic_order": "none"}, "notes_on_the_results": {"notes": ["No conductivity was calculated, since the Boltzmann equation needs every phonon to be real.", "There are imaginary modes at 2 of the 8 wavevectors that were calculated. The lowest calculated mode is 9i cm⁻¹ at q = (1/2, 1/2, 1/2). It has 98% of its kinetic energy on Ag. Ag moves furthest. So the crystal would probably distort at 0 K, unless zero-point motion prevents it. Heat can make such a structure stable, which harmonic phonons can't show."]}, "run_times": {"this_property": ["Our DFT code, r²SCAN+rVV10 single point (8 atoms, 128 k-points): 16 s on 4 vCPUs (AMD EPYC).", "Our DFT code, r²SCAN+rVV10 single point, 77 runs: from 10 s (8 atoms, 128 k-points) to 48 s (16 atoms, 4×4×4 k-mesh) on 16 vCPUs, summing to 25 min.", "Our DFT code, r²SCAN DFPT permittivity and Born charges with their ground state (8 atoms, 80 k-points, further k-points of its own for the field's response): 87 s on 16 vCPUs (Intel Xeon).", "phonopy, phonon spectrum and thermal properties from given force constants (8 atoms): 1 s on 4 vCPUs (AMD EPYC).", "phonopy, phonon density of states from given force constants (8 atoms): 2 s on 4 vCPUs (AMD EPYC).", "Together these used 7.2 vCPU-hours."]}}